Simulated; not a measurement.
{"formula": "LiF", "space_group": "Fm-3m", "property": "relaxed structure and ground state", "method": {"name": "r²SCAN", "program": "VASP 6.6.1", "in_general": "The crystal is relaxed with density functional theory in VASP, a plane-wave PAW code, using r²SCAN, a meta-GGA functional, with spin. DFT starts from a learned potential's guess (PET-MAD or PET-OMat) where that lies near the starting structure, and from the starting structure too where the guess goes far. A few collinear magnetic orders are tried wherever a moment survives, and the relaxation keeps the starting symmetry unless such an order lowers it. All this is at 0 K, for perfectly ordered crystals, without zero-point energy, spin–orbit coupling, a Hubbard U or long-range dispersion forces. VASP gives the energies, forces and stresses, and our own optimiser moves the atoms and the cell, with the stress corrected for the finite cutoff."}, "values": {"volume_Å3_per_atom": 7.94, "density_g_per_cm3": 2.71, "formation_energy_eV_per_atom": -3.184, "cohesive_energy_eV_per_atom": 4.39, "band_gap_eV": 10.31, "least_direct_gap_eV": 10.31, "magnetic_order": "none"}, "structure": {"cell": {"a": 3.99}, "sites": [["Li", "4a", 0, 0, 0], ["F", "4b", 0.5, 0.5, 0.5]], "relaxed_in": "r²SCAN", "starting_structure": "a measured one from the Crystallography Open Database", "before_relaxation": {"space_group": "Fm-3m", "cell": {"a": 4.028}, "sites": [["Li", "4a", 0, 0, 0], ["F", "4b", 0.5, 0.5, 0.5]]}}, "measured": ["Measured at an unlisted temperature: a = 4.028 Å (Ott, Zeitschrift für Kristallographie, 1926; COD 1010990). Cells that old were often given in kX units, and so may be 0.2% too short. The relaxed volume is 2.8% smaller."], "notes_on_the_results": {"notes": ["Relaxed LiF: space group Fm-3m, 2 atoms in the primitive cell, 7.94 Å³ per atom, 2.71 g/cm³", "Neighbours: Li has 6 F at 1.99 Å [LiF₆ octahedron]. F has 6 Li at 1.99 Å. The shortest Li–Li distance is 2.82 Å.", "Formation energy: −3.184 eV per atom, from bcc Li (space group Im-3m) and F₂ molecules.", "Cohesive energy: 4.39 eV per atom, from free atoms. The elements' own are Li 1.58, F 0.84.", "Magnetism: no moments survive from a start with parallel spins.", "Band gap (r²SCAN): 10.31 eV, direct, at Γ."]}, "run_times": {"this_calculation": ["VASP, r²SCAN single point, 2 runs (2 atoms): 12 s (11×11×11 k-mesh) and 14 s (7×7×7 k-mesh, spin-polarised, light settings) on 4 vCPUs (AMD EPYC).", "The learned potential PET-OMat, finite-difference Hessian to precondition DFT's relaxation (2 atoms): 8 s on 4 vCPUs (Intel Xeon).", "VASP, r²SCAN relaxation (2 atoms, 7×7×7 k-mesh, 2 steps): 18 s on 4 vCPUs (AMD EPYC).", "VASP, r²SCAN single point with band energies (2 atoms, 8×8×8 k-mesh, bands at 141 k-points): 18 s on 4 vCPUs (AMD EPYC).", "Together these used 4.7 vCPU-minutes."]}}